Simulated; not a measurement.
{"property": "binding of a point defect to a dislocation", "host": "ZnO", "host_structure": "wurtzite", "dislocation": "threading screw (c-type) dislocation", "burgers_vector": "[0001], 5.21 Å long", "line": "[0001]", "form": "a bonding from a further search", "defect": "F in place of O", "series": ["Substitutes for O, and its vacancy, at the threading screw (c-type) dislocation in ZnO, by defect", "F in place of O at the dislocations of ZnO, by dislocation"], "definition": "The defect's energy in the perfect crystal less that at its best place found at the core, each over the same cell without it, so that a positive value means attraction. The defect is defined by the atoms added and removed, and may take any shape. The main value has the Fermi level at the middle of each method's own gap, and on each side the charge that HSE06 makes stable there, among those found. The cores' own bands keep their filling.", "cell": "A periodic cell of 672 atoms, 10.4 Å long along the line, has two straight dislocations of opposite sign. Each lies 19 Å from the nearest other, and the cell was strained to cancel its mean stress, except along the line. One dislocation takes the defect.", "method": "Plane-wave PAW DFT in our DFT code, at 0 K, with no vibrations or spin–orbit coupling. Every run has a cutoff of 330 eV (the middle of its fade, and below the program's default for many elements) and Gaussian smearing of 0.01 eV. r²SCAN relaxed the structures, at its own lattice. The values in HSE06 and a dielectric-dependent r²SCAN hybrid (23.0% exact exchange, which is 1/ε∞ in r²SCAN) are single points on those. Each supercell's energy follows our DFT code's search for lower electronic states, magnetic ones included. The reference is a perfect supercell of 672 atoms with the same length along the line. Forces are under 0.02 eV/Å, at the k-point (¼, ¼, ¼). Charged cells have Kumagai and Oba's correction, with r²SCAN's static permittivity (a mean of 9.1), and the two cells are aligned by the potential at the atoms farthest from the cores. A charge counts only where our own test finds its carriers bound to the defect, and not spread through the cell or along a core. A carrier that only a hybrid's own relaxation would trap is missed.", "search": "At the core the learned potential PET-MAD made 62 relaxations, from unlike sites and from random leaps. At each charge of the main search another learned potential relaxed 42 starts. DFT relaxed 19 structures: the lowest of those and some sites picked for their strain or bonding, and at other charges its own lowest and some with a bond opened. The perfect crystal was searched likewise, with 3 in DFT.", "known_errors": "This kind of calculation missed its small check against measurements. In Si, r²SCAN binds neutral O 44% and neutral B 90% more strongly than measured, and neutral Au 53% more weakly, though measurements average over sites. A weaker check of sites, mostly against images of nitride alloys, passed with 9 of 10: in eight cases in GaN, AlN and diamond (four from one experiment) r²SCAN puts the solute on the observed side of the core, as its size alone would, and in GaN it picks the dislocation that gathers more Al, but not the one that gathers more Mg. Binding energies in other hosts, and the charge levels, are unchecked. In 15 repeats, a cell with 1.8 times the atoms changed r²SCAN's binding by 0.025 eV (3%) on average, and by up to 0.08 eV (20%) for a charged dopant in GaAs. In 5, a longer line changed it by 0.016 eV (1%) on average. In 29 random cases, two searches from different seeds, one twice as wide and neither with exchanges of atoms, gave main values within 0.05 eV in 25. For a vacancy and an interstitial in SiC they differed by 0.6 and 0.7 eV (19 and 66%). In 6 cases the energy at some charge differed by over 0.1 eV, so the other charges and the levels are less sure. On 67 bindings in 14 semiconductors, r²SCAN in VASP differed by 0.024 eV (2%) on average, and at most by 0.18 eV (43%), for Cu in InP. That leaves out five in which VASP ended in another spin state, and those in which it gave no value. In 58 tests of r²SCAN, PBEsol and RPBE on small cells, these settings gave forces within 0.5% of those at 600 eV with the default cores.", "charge": {"at_the_core": 1, "in_the_perfect_crystal": 1}, "binding_energy_eV": {"r²SCAN": 0.99, "HSE06": 0.97, "dielectric-dependent r²SCAN hybrid": 0.98}, "agreement": "All find attraction. They span 0.02 eV, or 2% of their mean size.", "second_code": {"about": "r²SCAN single points on the same structures and k-points, in VASP at 520 eV with its own PAW files and from the same starting moments, with the charge +1 on both sides.", "binding_eV": {"VASP": 1.07, "our DFT code": 0.99}}, "by_charge": {"+1": {"r²SCAN at the core": "3 Zn at 2.03–2.10 Å, 0.0 μB", "r²SCAN in the perfect crystal": "4 Zn at 2.17–2.19 Å, 0.0 μB", "binding_eV": {"r²SCAN": 0.99, "HSE06": 0.97}}, "0": {"r²SCAN at the core": "2 Zn at 1.94–1.96 Å, 1.0 μB, but not stable while the clean core is neutral, so the core itself may hold these carriers", "r²SCAN in the perfect crystal": "leaves electrons in a band"}, "−1": {"r²SCAN at the core": "2 Zn at 1.95 Å, 0.0 μB, but not stable while the clean core is neutral, so the core itself may hold these carriers", "r²SCAN in the perfect crystal": "leaves electrons in a band"}, "−3": {"r²SCAN at the core": "leaves electrons in a band", "r²SCAN in the perfect crystal": "not calculated"}}, "charge_levels": {"about": "Transitions between the charges that count, in eV above the perfect crystal's valence edge, so with no shallow, hydrogen-like ones. HSE06 has only the charges that r²SCAN makes stable, or nearly so, in or near its gap, at the core or in the crystal. The core's are given only within the window in which the clean core stays neutral, as judged by the clean array's bands and by opening or forming a bond to trap two carriers, with like trials of one. Here it's narrowed by a deeper trap, which separate runs found by relaxing a guest's charged form without the guest.", "r²SCAN": {"crystal's_gap": 1.26, "in_the_perfect_crystal": "none found", "window": [0.1, 1.17], "at_the_core": "none found", "binding_eV_with_the_Fermi_level_at_the_window's_ends": [0.99, 0.99]}, "HSE06": {"crystal's_gap": 2.54, "in_the_perfect_crystal": "none found", "window": [0.81, 2.42], "at_the_core": "none found", "binding_eV_with_the_Fermi_level_at_the_window's_ends": [0.97, 0.97]}}, "by_place": {"about": "r²SCAN's binding at each unlike place that it relaxed, with the charge +1 there and in the perfect crystal.", "columns": ["x from the core's middle (Å)", "y", "the clean site's volume (% over the crystal's)", "nearest atoms", "binding (eV)"], "rows": [[0.2, -1.7, 2.6, "3 Zn at 2.03–2.10 Å", 0.99], [1.8, 2.0, 17.6, "3 Zn at 2.02–2.09 Å", 0.79], [-0.5, -0.7, -3.3, "3 Zn at 1.91–2.09 Å", 0.76], [0.0, -1.4, -3.3, "3 Zn at 1.98–2.15 Å", 0.67], [-1.9, -2.2, -7.3, "4 Zn + 1 O at 2.07–2.50 Å", 0.49], [-8.1, 9.3, 0.0, "4 Zn at 2.17–2.20 Å", 0.01, "between the dislocations"]]}, "structures_in_r²SCAN": {"about": "Of the main states. Atoms are given in Å from the guest, with z along the line, and at the core y normal to {1-100}. The crystal's nearest neighbours are 1.97 Å apart. A Löwdin charge depends on its basis, and suits only a comparison of the two places.", "clean_core": {"period_ang": 10.42, "in_10.42_ang_of_line": {"rings_of_3_4_5_or_7_atoms": {"4": 4}, "atoms_without_their_four_usual_neighbours": {"O bonded to 3 Zn": 2, "Zn bonded to 3 O": 2}}, "shortest_and_longest_bonds_ang": {"Zn–O": [1.87, 2.15]}, "least_and_greatest_bond_angle_deg": [79, 162]}, "at_the_core": {"ang_from_the_core's_middle": 1.7, "clean_site's_Voronoi_volume_percent_over_the_crystal's": 2.6, "clean_site's_neighbours": {"Zn": 4}, "electron's_potential_energy_at_the_clean_site_over_the_far_atoms'_eV": 0.35, "nearest_atoms": "3 Zn at 2.03–2.10 Å", "ang_off_its_site": 0.57, "host_atoms_that_moved_over_0.3_bonds": 1, "Lowdin_charge_e": -0.74, "moment_added_to_the_cell_muB": 0.0, "charge_correction_eV": 0.06, "atoms": ["F 0.00 0.00 0.00", "Zn -2.01 -0.29 -0.05", "Zn 1.80 -0.49 0.83", "Zn -0.19 0.66 -1.99", "O 0.01 2.33 -1.10", "O -1.77 -0.33 1.90", "O 1.60 -2.20 0.02", "Zn -0.15 0.00 2.76", "O -1.75 -2.14 -0.55", "O 1.50 -0.18 -2.41", "Zn -0.19 -2.96 0.38", "Zn 1.45 -2.10 -1.96", "O 1.70 -0.30 2.77", "O 3.08 0.89 0.70", "Zn 2.97 0.73 -1.32", "O -3.25 0.72 -1.17"]}, "in_the_perfect_crystal": {"nearest_atoms": "4 Zn at 2.17–2.19 Å", "ang_off_its_site": 0.05, "host_atoms_that_moved_over_0.3_bonds": 0, "Lowdin_charge_e": -0.73, "moment_added_to_the_cell_muB": 0.0, "charge_correction_eV": 0.06, "atoms": ["F 0.00 0.00 0.00", "Zn 0.00 -2.06 0.68", "Zn 1.78 1.03 0.68", "Zn -1.79 1.03 0.68", "Zn 0.00 0.00 -2.19", "O 1.61 0.93 2.60", "O 0.00 -1.86 2.60", "O -1.61 0.93 2.61", "O 1.63 0.94 -2.60", "O 0.00 -1.88 -2.60", "O -1.63 0.94 -2.60", "O 1.63 -2.80 -0.02", "O -1.63 -2.80 -0.02", "O 3.24 -0.01 -0.02", "O -1.61 2.81 -0.02", "O 1.61 2.81 -0.02", "O -3.24 -0.01 -0.02", "Zn 0.00 0.00 3.25"]}}, "run_times": ["r²SCAN relaxation of the host alone in the dipole's cell, with a search for lower electronic states, in our DFT code (672 atoms): 1,068 s on 32 vCPUs (AMD EPYC).", "a search of a defect's sites and shapes, with the learned potential PET-MAD, 2 runs (672 atoms): 228 to 284 s each on 16 vCPUs (AMD EPYC).", "r²SCAN relaxation of the defect in the dipole's cell, with a search for lower electronic states, in our DFT code, 19 runs (672 atoms): 38 to 101 s each on one H100.", "relaxations with a learned potential, and not DFT, 7 runs (672 atoms): 6 to 20 s each on one shared H100.", "r²SCAN relaxation of the host after the guest has left, in the dipole's cell, with a search for lower electronic states, in our DFT code, 5 runs (672 atoms): 42 to 51 s each on one H100.", "HSE06 single point of the defect in the dipole's cell, with a search for lower electronic states, in our DFT code, 2 runs (672 atoms): 85 s each on one H100.", "HSE06 single point of the host alone in the dipole's cell, with a search for lower electronic states, in our DFT code (672 atoms): 81 s on one H200.", "r²SCAN relaxation of carriers that the clean core traps, in the dipole's cell, with a search for lower electronic states, in our DFT code, 2 runs (672 atoms): 901 to 4,729 s each on 32 vCPUs (AMD EPYC).", "r²SCAN relaxation of carriers that the clean core traps, in the dipole's cell, with a search for lower electronic states, in our DFT code, 7 runs (672 atoms): 38 to 135 s each on one H100.", "HSE06 single point of carriers that the clean core traps, in the dipole's cell, with a search for lower electronic states, in our DFT code (672 atoms): 85 s on one H100.", "dielectric-dependent r²SCAN hybrid single point of the defect in the dipole's cell, with a search for lower electronic states, in our DFT code (672 atoms): 111 s on one H100.", "dielectric-dependent r²SCAN hybrid single point of the host alone in the dipole's cell, with a search for lower electronic states, in our DFT code (672 atoms): 113 s on one H100.", "r²SCAN relaxation of the host alone in the perfect supercell, with a search for lower electronic states, in our DFT code (672 atoms): 620 s on 32 vCPUs (AMD EPYC).", "r²SCAN relaxation of the defect in the perfect supercell, with a search for lower electronic states, in our DFT code, 3 runs (672 atoms): 39 to 45 s each on one H100.", "HSE06 single point of the defect in the perfect supercell, with a search for lower electronic states, in our DFT code (672 atoms): 85 s on one H100.", "HSE06 single point of the host alone in the perfect supercell, with a search for lower electronic states, in our DFT code (672 atoms): 86 s on one H200.", "dielectric-dependent r²SCAN hybrid single point of the defect in the perfect supercell, with a search for lower electronic states, in our DFT code (672 atoms): 107 s on one H100.", "dielectric-dependent r²SCAN hybrid single point of the host alone in the perfect supercell, with a search for lower electronic states, in our DFT code (672 atoms): 106 s on one H200."]}